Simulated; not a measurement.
{"title": "AlCl₃(g) + H* → AlCl₂* + HCl(g), at a surface N adatom on H-covered GaN(0001)-2×2 with N adatoms", "sort": "exchange with a surface group", "process": "epitaxy on GaN from the vapour, or its doping, pretreatment or contamination", "equation": "AlCl₃(g) + H* → AlCl₂* + HCl(g)", "surface": "H-covered GaN(0001)-2×2 with N adatoms: the face that ends in Ga, with one adatom over a hollow and one rest atom in each 2×2 unit. Each dangling bond bears H. The site is a surface N atom. In the equation, * marks a group on the surface.", "molecules": ["aluminium trichloride"], "series": [{"series": "exchange with a surface group, as the reaction changes (crystal: GaN; face: (0001)-2×2 with N adatoms; cover of the other sites: H; at a surface N adatom)", "what_changes": "the reaction", "here": "AlCl₃(g) + H* → AlCl₂* + HCl(g)"}, {"series": "exchange with a surface group, as the face changes (reaction: AlCl₃(g) + H* → AlCl₂* + HCl(g); crystal: GaN; cover of the other sites: H)", "what_changes": "the face", "here": "(0001)-2×2 with N adatoms, at a surface N adatom"}, {"series": "exchange with a surface group, as the crystal changes (reaction: AlCl₃(g) + H* → AlCl₂* + HCl(g); face: (0001)-2×2 with N adatoms; cover of the other sites: H; at a surface N adatom)", "what_changes": "the crystal", "here": "GaN"}], "method": {"slab": "The slab has 8 atomic layers, and was built at the bulk's r²SCAN+rVV10 lattice constants. Its lowest two layers are held, as is the underside's ending of H on three dangling bonds in four and BF₃ on the fourth. The top's reconstruction and cover were chosen, and weren't tested against others. For this record DFT relaxed all but the 45 held atoms of the slab's 126 (Ga₄₈B₃N₅₁H₁₅F₉), in a periodic cell of 11.01 by 11.01 Å at 120° (1.05 nm²) that is 27.5 Å high.", "dft": "Plane-wave PAW DFT in our DFT code, with a cutoff of 570 eV (around which the plane waves fade out), a 2×2 mesh of k-points shifted from Γ by 0.5 and 0.5 of a step, Gaussian smearing of 0.02 eV and a dipole correction. Each gas is one molecule in a box, at the same cutoff. Structures were converged on r²SCAN+rVV10's own forces, to 0.03 eV/Å unless a doubt says otherwise, by our optimiser, in which a learned potential only chooses the next point. Each energy is then a single point with a search for lower electronic states, magnetic ones included. The values in HSE06-D3(BJ), rev-vdW-DF2, RPBE and ωB97M-V are such single points on r²SCAN+rVV10's structures, and not those methods' own minima or saddles. RPBE has no dispersion term, so can put a state that dispersion binds, as it does a large adsorbed molecule, far too high.", "search": "Paths were searched with the potential PET-MAD (PET-MAD-S 1.6, learned from r²SCAN without spin), with D3(BJ) added. From 1 choice of reacting atoms it relaxed 296 poses with the bonds half made, tried to climb from 17 of them to saddles, and drove the bonds from 30 other starts, and found 21 paths, repeats included. 3 of the lowest paths were then tried in DFT. The record gives one that runs downhill from the gas if there is one, and otherwise the lowest, preferring those without side reactions. A lower path, or another reaction altogether, may exist. Any barrier between the gas and the path's start wasn't searched for in DFT.", "zero_point_terms": "They are harmonic, from the vibrations of 9 atoms at and around the reacting bonds, with all the others held. Each is for r²SCAN+rVV10's own states, and needn't suit a method whose value is between others.", "warnings": "The optimiser's points go through the program's interface for dynamics, which can warn of a trajectory's energy whenever the search jumps to an unrelated structure. A real change of electronic state at a given structure shows against its single point, and is then listed as a doubt."}, "known_errors": ["This sort of step hasn't been checked against measurements. Where 17 of our saddles' energies from the gas were set against experiments, mostly for small molecules on silicon and metals, r²SCAN+rVV10 was off by 0.38 eV on average (70% of their mean size), and too low in 16. On the same structures the error was 0.30 eV (55%) in rev-vdW-DF2, 0.28 eV (51%) in RPBE.", "In 94 random steps of this kind, a second search with two to four times the tries found a path more than 0.1 eV lower, or one with no barrier, in 6, where barriers averaged 1.0 eV. Six slower ones hadn't ended, and neither search can find a mechanism that wasn't among its routes.", "On our structures, mostly of non-metals, VASP's single points repeated 133 of r²SCAN+rVV10's barriers to 0.008 eV on average (1% of their mean size), and 159 reaction energies to 0.012 eV (1%). A finer k-mesh moved such values by under 0.01 eV on average (under 1%), and by 0.17 eV at most.", "Energies are electronic ones, extrapolated to no smearing, with no zero-point, thermal or entropy terms and no spin–orbit coupling. They hold for this slab and coverage, and the slab's size wasn't varied for this case."], "doubts": ["Some of these results are doubtful; see the notes after them."], "reacting_bonds": {"site_and_mechanism": "the molecule's Cl atom bonds to the surface group's H atom, and the rest of the molecule stays on the surface", "bonds_to_form": ["Cl128–H125"], "bonds_to_break": ["N119–H125"], "pairs_that_the_search_drew_together": ["Al127–N119"], "bonds_free_to_break_or_stay": ["Al127–Cl128"]}, "outcome": "No saddle was found. The atoms were dragged into the product's bonding, and fell out of it when they were let go. So as far as it was followed, the step needs only the rise to the products apart. The rest of the way to the gas wasn't calculated.", "values": [{"quantity": "rise with no saddle", "definition": "The energy of the products apart less that of the adsorbed complex. r²SCAN+rVV10 found no saddle on the way. The other methods didn't test for one.", "eV": {"r²SCAN+rVV10": 3.8, "HSE06-D3(BJ)": 3.85, "rev-vdW-DF2": 3.34, "RPBE": 2.7, "ωB97M-V": 3.96}, "agreement": "The slab's 4 methods with dispersion span 0.62 eV, or 16% of r²SCAN+rVV10's value.", "zero_point_term_to_add_eV": {"r²SCAN+rVV10": -0.15}}, {"quantity": "adsorption energy", "definition": "The energy of the adsorbed complex less that of the reactants apart. It's negative where the gas binds. The value includes a change of the surface's own, in which Ga7–N119 and Ga10–N119 parted. Only places near the reacting sites were searched.", "eV": {"r²SCAN+rVV10": -3.5, "HSE06-D3(BJ)": -3.77, "rev-vdW-DF2": -3.01, "RPBE": -1.97, "ωB97M-V": -3.68}, "agreement": "The slab's 4 methods with dispersion agree on the sign, and span 0.76 eV, or 22% of r²SCAN+rVV10's value. RPBE, without dispersion, has the same sign as r²SCAN+rVV10.", "zero_point_term_to_add_eV": {"r²SCAN+rVV10": 0.02}}, {"quantity": "reaction energy", "definition": "The energy of the products apart less that of the reactants apart. It's negative where the step releases energy. The surface after was relaxed from this path's end, and may not be in its lowest form.", "eV": {"r²SCAN+rVV10": 0.3, "HSE06-D3(BJ)": 0.08, "rev-vdW-DF2": 0.33, "RPBE": 0.73, "ωB97M-V": 0.28}, "agreement": "The slab's 4 methods with dispersion agree on the sign, and span 0.25 eV, or 83% of r²SCAN+rVV10's value. RPBE, without dispersion, has the same sign as r²SCAN+rVV10.", "zero_point_term_to_add_eV": {"r²SCAN+rVV10": -0.13}}], "states": {"about": "All of these are r²SCAN+rVV10's, unless a key names another method. An atom's number is its place in the cell, and a bonded neighbour is any atom within about 1.3 times the sum of the covalent radii, which at a saddle can be a mere contact. Energies count from the surface before the step, with any arriving gas far away. Stiff vibrations are the harmonic ones above 1300 cm⁻¹, of the atoms around the reacting bonds alone. A slab's gap and edges are those of the whole thin slab at its k-points, surface states and underside included, so they aren't the material's own. Those points omit Γ, so they can overstate even the slab's gap, and serve only to compare states. Where a molecule has no bound empty level, its LUMO is a state of its box. The dipole is the whole cell's, and is positive where its positive end is on top.", "in_order": [{"state": "the surface before the step", "is": "a minimum", "lengths_Å": {"N119–H125": 1.02}, "stiff_vibrations_per_cm": [3512], "bonded_neighbours_Å": {"N119": "H125 1.02, Ga10 2.06, Ga7 2.06, Ga6 2.06", "H125": "N119 1.02"}, "bader_charges_e": {"N119": -1.41, "H125": 0.37}, "gap_eV": {"r²SCAN+rVV10": 2.74, "HSE06-D3(BJ)": 3.58}, "band_edges_from_the_vacuum_eV": {"r²SCAN+rVV10": {"highest_filled": -5.55, "lowest_empty": -2.81}, "HSE06-D3(BJ)": {"highest_filled": -6.02, "lowest_empty": -2.44}}, "dipole_e_Å": 1.57}, {"state": "the arriving gas", "is": "a molecule of AlCl₃", "lengths_Å": {"Al127–Cl128": 2.07}, "bonded_neighbours_Å": {"Al127": "Cl129 2.07, Cl130 2.07, Cl128 2.07", "Cl128": "Al127 2.07"}, "bader_charges_e": {"Al127": 2.44, "Cl128": -0.81}, "homo_lumo_gap_eV": {"r²SCAN+rVV10": 6.51, "HSE06-D3(BJ)": 7.14}}, {"state": "the adsorbed complex", "is": "a minimum off the path, the lowest that was found with the gas whole, which may lie at another site", "energy_eV": -3.5, "lengths_Å": {"Al127–Cl128": 2.28, "Al127–N119": 1.76, "Cl128–Ga10": 2.37}, "stiff_vibrations_per_cm": [3551], "bonded_neighbours_Å": {"Ga10": "N20 1.91, N22 1.93, N24 1.94, Cl128 2.37", "N119": "H125 1.01, Al127 1.76, Ga6 1.86", "Al127": "N119 1.76, Cl130 2.09, Cl129 2.27, Cl128 2.28", "Cl128": "Al127 2.28, Ga10 2.37"}, "bader_charges_e": {"Ga10": 1.64, "N119": -1.75, "Al127": 2.48, "Cl128": -0.76, "sum over the atoms from the gas": 0.14}, "gap_eV": {"r²SCAN+rVV10": 2.8, "HSE06-D3(BJ)": 3.77}, "dipole_e_Å": 0.92, "other_bonds_since_the_reactants": "Ga7–Cl129 and Ga10–Cl128 formed, and Ga7–N119 and Ga10–N119 parted"}, {"state": "the path's start", "is": "a minimum", "energy_eV": -2.13, "lengths_Å": {"Cl128–H125": 2.94, "N119–H125": 1.02, "Al127–N119": 1.88, "Al127–Cl128": 2.11}, "other_bonds_since_the_reactants": "Ga6–N119 parted"}, {"state": "the path's end", "is": "no minimum, but the point to which the atoms were dragged", "energy_eV": 0.26, "lengths_Å": {"Cl128–H125": 1.29, "N119–H125": 4.77, "Al127–N119": 1.8, "Al127–Cl128": 5.1}, "other_bonds_since_the_reactants": "H124–Al127 formed"}, {"state": "the surface after the step", "is": "a minimum", "lengths_Å": {"Al127–N119": 1.8}, "bonded_neighbours_Å": {"N119": "Al127 1.80, Ga7 2.04, Ga10 2.05, Ga6 2.21", "Al127": "N119 1.80, H124 2.00, Cl129 2.12, Cl130 2.12"}, "bader_charges_e": {"N119": -1.84, "Al127": 2.44}, "gap_eV": {"r²SCAN+rVV10": 2.77, "HSE06-D3(BJ)": 3.63}, "band_edges_from_the_vacuum_eV": {"r²SCAN+rVV10": {"highest_filled": -6.61, "lowest_empty": -3.83}, "HSE06-D3(BJ)": {"highest_filled": -7.11, "lowest_empty": -3.48}}, "dipole_e_Å": 0.96, "other_bonds_since_the_reactants": "H124–Al127 formed"}, {"state": "the leaving gas", "is": "a molecule of HCl", "lengths_Å": {"Cl128–H125": 1.28}, "stiff_vibrations_per_cm": [2971], "bonded_neighbours_Å": {"H125": "Cl128 1.28", "Cl128": "H125 1.28"}, "bader_charges_e": {"H125": 0.29, "Cl128": -0.29}, "homo_lumo_gap_eV": {"r²SCAN+rVV10": 7.77, "HSE06-D3(BJ)": 8.28}}]}, "structures": {"about": "Positions in Å of the reacting groups and the atoms that hold them, with the vacuum along +z. The slab is periodic in its plane, so two bonded atoms may be printed a cell apart. The minima and saddles are r²SCAN+rVV10's.", "the path's start": "Ga6 3.69 3.14 16.08; Ga7 1.06 4.85 16.50; Ga10 3.53 6.28 16.50; N119 2.48 5.24 17.91; H124 0.72 8.28 17.89; H125 2.95 4.42 18.29; Al127 1.98 6.12 19.49; Cl128 2.64 4.99 21.15; Cl129 -0.20 6.11 19.41; Cl130 3.06 8.00 19.40", "the surface after the step": "Ga6 3.57 3.36 16.47; Ga7 1.07 4.79 16.39; Ga10 3.58 6.23 16.39; N119 2.64 4.96 17.69; H124 1.14 7.53 17.94; Al127 2.03 6.06 18.97; Cl129 0.25 5.54 19.99; Cl130 3.43 7.40 19.85"}, "notes_on_the_results": {"doubts": ["Another proposed path, which might be lower, came to nothing in DFT. It reacted in another way first."]}, "run_times": ["relaxations with the learned potential PET-MAD and D3(BJ) (126 atoms): 47 s on 8 vCPUs (AMD EPYC).", "search for the step's paths with the learned potential PET-MAD and D3(BJ), 2 runs (130 atoms): 4,426 to 6,869 s each on 16 vCPUs (AMD EPYC).", "r²SCAN+rVV10 relaxation in our DFT code, with the learned potential PET-MAD choosing the steps, 5 runs (126 to 130 atoms): 64 to 251 s each on 16 vCPUs (AMD EPYC, AMD EPYC 9755, Intel Xeon).", "r²SCAN+rVV10 single point in our DFT code, with a search for lower electronic states, 7 runs (126 to 130 atoms): 110 to 267 s each on 16 vCPUs (AMD EPYC, Intel Xeon, Intel Xeon 6975P-C).", "r²SCAN+rVV10 relaxation of a molecule in our DFT code, with the learned potential PET-MAD choosing the steps, 3 runs (2 to 4 atoms): 22 to 28 s each on 8 vCPUs (AMD EPYC, Intel Xeon).", "r²SCAN+rVV10 single point of a molecule in our DFT code, with a search for lower electronic states, 3 runs (2 to 4 atoms): 14 to 38 s each on 8 vCPUs (AMD EPYC, AMD EPYC 9755, Intel Xeon).", "r²SCAN+rVV10 search for saddles and their ends in our DFT code, with the learned potential PET-MAD choosing the steps, 2 runs (130 atoms): 10,088 to 12,582 s each on 16 vCPUs (Intel Xeon).", "search for the lowest product with the learned potential PET-MAD and D3(BJ) (130 atoms): 218 s on 16 vCPUs (AMD EPYC).", "rev-vdW-DF2 single point of a molecule in our DFT code, with a search for lower electronic states, 3 runs (2 to 4 atoms): 11 to 29 s each on 8 vCPUs (AMD EPYC, AMD EPYC 9755).", "RPBE single point of a molecule in our DFT code, with a search for lower electronic states, 3 runs (2 to 4 atoms): 6 to 13 s each on 8 vCPUs (AMD EPYC, AMD EPYC 9755).", "HSE06-D3(BJ) single point of a molecule in our DFT code, with a search for lower electronic states, 3 runs (2 to 4 atoms): 10 to 20 s each on 8 vCPUs (AMD EPYC, AMD EPYC 9755).", "ωB97M-V single point of a molecule in our DFT code, with a search for lower electronic states, 3 runs (2 to 4 atoms): 52 to 87 s each on 8 vCPUs (AMD EPYC 9755, Intel Xeon).", "rev-vdW-DF2 single point in our DFT code, with a search for lower electronic states, 3 runs (126 to 130 atoms): 88 to 194 s each on 16 vCPUs (AMD EPYC, Intel Xeon).", "RPBE single point in our DFT code, with a search for lower electronic states, 3 runs (126 to 130 atoms): 124 to 277 s each on 16 vCPUs (AMD EPYC, Intel Xeon).", "HSE06-D3(BJ) single point in our DFT code, with a search for lower electronic states (126 atoms): 30 s on one H200.", "ωB97M-V single point in our DFT code, with a search for lower electronic states (126 atoms): 78 s on one H200.", "HSE06-D3(BJ) single point in our DFT code, with a search for lower electronic states, 2 runs (128 to 130 atoms): 934 to 2,558 s each on 16 vCPUs (AMD EPYC, Intel Xeon).", "a run of our DFT code that needed more memory, 2 runs (128 to 130 atoms): 2,528 to 2,903 s each on 16 vCPUs (Intel Xeon).", "ωB97M-V single point in our DFT code, with a search for lower electronic states (128 atoms): 2,757 s on 32 vCPUs (Intel Xeon).", "r²SCAN+rVV10 force constants by finite differences in our DFT code, 5 runs (126 to 130 atoms): 408 to 1,785 s each on 16 vCPUs (AMD EPYC, AMD EPYC 9755, Intel Xeon).", "r²SCAN+rVV10 force constants by finite differences in our DFT code, 3 runs (2 to 4 atoms): 36 to 107 s each on 8 vCPUs (AMD EPYC 9755, Intel Xeon).", "ωB97M-V single point in our DFT code, with a search for lower electronic states (130 atoms): 77 s on one H100.", "rev-vdW-DF2 single points on 2 structures in our DFT code, with a search for lower electronic states (130 atoms): 305 s on 16 vCPUs (Intel Xeon 6975P-C).", "RPBE single points on 2 structures in our DFT code, with a search for lower electronic states (130 atoms): 224 s on 16 vCPUs (Intel Xeon).", "HSE06-D3(BJ) single points on 2 structures in our DFT code, with a search for lower electronic states (130 atoms): 53 s on one H100.", "ωB97M-V single points on 2 structures in our DFT code, with a search for lower electronic states (130 atoms): 147 s on one H100."]}